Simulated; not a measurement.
{"formula": "RhPt2Ge3", "space_group": "R-3c", "property": "optical response and colour of a metal", "method": {"name": "r²SCAN", "program": "dft", "known_error": "In our tests on 21 metals, its reflectance near 633 nm missed the measured one by 4 percentage points in the median, but by 19 to 28 in copper, TiN and AuAl₂, and in an earlier test by 38 in VN."}, "notes": ["The spectrum is that of independent particles, without local fields or spin–orbit coupling. The free electrons' damping isn't calculated, but taken as 0.1 eV. The transitions between bands are smeared by 0.1 eV, and their lifetimes, which would smooth peaks and dips, are left out.", "A reflectance is a flat surface's at normal incidence, and the colour is that of its mirror reflection in daylight. They and ε are means over polarisations. The film is free-standing and has that mean ε, and the sunlight is AM1.5G. The sphere is far smaller than the wavelength, and a value for a range is a mean over photon energy.", "The lowest plasmon is taken as the first energy at which ε₁ rises through zero with an ε₂ under 2, or under 5 if that zero is sharp. The strongest peak of energy loss can lie far higher. Over 8 eV ε₁ often grazes zero, so the plasmon can be many eV wide, and another zero could have counted. Its energy hasn't been tested against measurement."], "values": {"unscreened_plasma_energy_of_free_electrons_eV": 6.76, "least_unscreened_plasma_energy_over_polarisations_eV": 5.7, "polarisation_of_plasmon_and_onset": "across c", "lowest_plasmon_eV": 18.47, "interband_onset_eV": null, "reflectance_percent": {"450 nm": 55, "550 nm": 54, "633 nm": 58, "650 nm": 57}, "permittivity_at_633_nm": {"ε1": -7.6, "ε2": 14}, "interband_ε2": {"0.5 eV": 24, "0.75 eV": 14, "1 eV": 12, "1.25 eV": 16, "1.5 eV": 24, "2 eV": 13, "3 eV": 9.9, "5 eV": 10}, "plasmonic_quality_−ε1/ε2_at_633_nm": 0.53, "colour_CIELAB": {"L*": 79, "a*": 2, "b*": 1, "C*": 2}, "sunlight_absorbed_by_an_opaque_piece_percent": 35, "daylight_through_a_10_nm_film_percent": 32, "width_of_hyperbolic_range_eV": 0.0, "absorption_of_a_small_sphere_in_water_um2_per_um3": {"400 to 700 nm": 17, "700 to 1350 nm": 7.3}, "mean_interband_ε2_from_800_to_2500_nm": 17}, "structure": {"cell": {"a": 6.536, "c": 16.231}, "sites": [["Rh", "6b", 0, 0, 0], ["Pt", "12c", 0, 0, 0.1672], ["Ge", "18e", 0.3399, 0, 0.25]], "relaxed_in": "r²SCAN", "starting_structure": "a calculated one from the Alexandria database"}, "ground_state": {"method": "r²SCAN", "program": "dft", "energy_above_hull_meV_per_atom": 77, "magnetic_order": "none"}, "notes_on_the_results": {"notes": ["The free electrons' plasma energy is 6.76 eV (7.2 across c and 5.7 along c). The plasmon is given for light polarised across c, where the crystal conducts best. That polarisation's ε₁ first rises through zero at 3.78 eV, but with an ε₂ of 6.9 that is too damped to count as a plasmon. The lowest zero that is sharp, or has little loss, is the plasmon at 18.47 eV.", "Up to 8 eV, the mean ε₂ of the transitions between bands has local peaks of 24 at 1.5 eV and 10 at 5.0 eV. For light polarised across c, the ε₂ of the transitions between bands is already over 1 at 0.3 eV, the lowest energy that is looked at, so no onset is given. A clear window, in which it stays under 1 just above the plasmon, is looked for only where the plasmon lies under 5 eV.", "At 633 nm, by axis, ε is −15 + 18i across c and 6.2 + 7.5i along c. Depending on the polarisation, it reflects 71% across c and 31% along c, a contrast of 40 points.", "Between 0.5 and 5 eV, a small sphere of it in water absorbs with its most prominent peak at 3.50 eV, where its cross-section for each volume is 42 μm² per μm³ and ε is −1.8 + 6.8i for the polarisation that absorbs most. The sphere's plasmon needs ε₁ near −3.5 and a small ε₂.", "From 1.64 eV to 3.78 eV, ε₁ is negative for one polarisation and positive for another, and that is the widest of several such stretches. But to count as hyperbolic it has to be larger in size than ε₂ in both, and no such range is 0.05 eV wide. Within that stretch it comes nearest at 1.83 eV, where ε is −17 + 20i across c and 4.8 + 5.8i along c."]}, "run_times": {"this_property": ["r²SCAN single point with independent-particle optics (12 atoms, 7×7×7 k-mesh, 188 bands, k·p interpolation between the k-points): 3.2 min on 4 vCPUs (Intel Xeon)."]}}